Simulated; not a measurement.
{"formula": "IrAl", "space_group": "Pm-3m", "property": "surface energy and work function", "of": {"face": "(1 1 1)", "terminations": ["Ir, with Al at 0.86 Å beneath it as cut", "Al, with Ir at 0.86 Å beneath it as cut"]}, "method": {"name": "r²SCAN on a slab", "program": "dft", "known_error": "In our r²SCAN tests, work functions were 0.2 eV too low on average and up to 0.7 (37 faces of 16 crystals), and five elements' mean surface energies within 21% of measurement; compounds' are untested."}, "notes": ["The surface stress is rough: in our test on one face of a metal, it went from 0.8 to 1.9 N/m with the mesh and the thickness.", "The cut breaks 38.7 Ir–Al (2.59 Å), 19.3 Al–Al (2.99 Å) and 19.3 Ir–Ir (2.99 Å) bonds per nm², for the two new faces together.", "The slab's two sides differ, so its energy and stress are their means, and any pair of numbers is in the order of the terminations.", "The slab is bare and stoichiometric. A learned potential (PET-OMat) chose its cut and starting positions, from which r²SCAN relaxed it, with its middle held. A reconstruction may have been missed, and no other thickness was tried.", "The values leave out spin–orbit coupling."], "structure": {"cell": {"a": 2.993}, "sites": [["Ir", "1a", 0, 0, 0], ["Al", "1b", 0.5, 0.5, 0.5]], "relaxed_in": "r²SCAN", "starting_structure": "a calculated one from the Materials Project", "slab": {"atoms": 18, "thickness_A": 15.6, "surface_cell": {"a": 4.23, "b": 4.23, "gamma": 60.0}}}, "values": {"mean_surface_energy_J_per_m2": 2.52, "work_function_eV": [4.78, 4.77], "mean_tensile_surface_stress_averaged_over_directions_N_per_m": 3.0, "outer_atoms_move_out_from_slab_middle_A": [{"Ir": -0.22}, {"Al": -0.06}]}, "ground_state": {"method": "r²SCAN", "program": "dft", "energy_above_hull_meV_per_atom": 0, "magnetic_order": "none"}, "notes_on_the_results": {"notes": ["Another cut of this face gives 2.46 J/m²."]}, "run_times": {"this_property": ["The learned potential PET-OMat, first guess at the structure, which DFT may not use (2 atoms): 9 s on 4 vCPUs (AMD EPYC).", "The learned potential PET-OMat, screening and relaxations of candidate slabs, 3 runs (at most 112 atoms): from 14 s (1 face) to 53 s (7 faces) on 16 vCPUs (AMD EPYC), summing to 88 s.", "r²SCAN relaxation in a fixed cell, 4 runs (cell with vacuum): from 18 s (18 atoms, 81 k-points, 4 steps) to 80 s (36 atoms, 45 k-points, 4 steps) on 16 vCPUs, summing to 2.5 min.", "r²SCAN single point, 4 runs (cell with vacuum): from 10 s (18 atoms, 169 k-points) to 69 s (36 atoms, 104 k-points) on 16 vCPUs, summing to 1.9 min.", "r²SCAN single point, 4 runs: from 6 s (4 atoms, 3,718 k-points) to 27 s (4 atoms, 3,952 k-points) on 4 vCPUs (AMD EPYC), summing to 48 s.", "Together these used 98 vCPU-minutes.", "These runs were for 4 cuts of its faces together."]}}